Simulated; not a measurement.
{"formula": "LaAsO", "space_group": "P2_1/m", "property": "surface energy and work function", "of": {"face": "(0 0 1)", "terminations": ["La, with O at 1.13 Å beneath it as cut", "As, with As at 1.08 Å beneath it as cut"]}, "method": {"name": "r²SCAN on a slab", "program": "dft", "known_error": "In our r²SCAN tests, work functions were 0.2 eV too low on average and up to 0.7 (37 faces of 16 crystals), and five elements' mean surface energies within 21% of measurement; compounds' are untested."}, "notes": ["The surface stress is rough: in our test on one face of a metal, it went from 0.8 to 1.9 N/m with the mesh and the thickness.", "The cut breaks 28.9 La–As (3.21 to 3.51 Å) bonds per nm², for the two new faces together.", "The slab's two sides differ, so its energy and stress are their means, and any pair of numbers is in the order of the terminations.", "The slab is bare and stoichiometric. A learned potential (PET-OMat) chose its cut and starting positions, from which r²SCAN relaxed it, with its middle held. A reconstruction may have been missed, and no other thickness was tried."], "caution": "Some of these results are doubtful; see the notes after them.", "structure": {"cell": {"a": 4.257, "b": 4.064, "c": 7.303, "beta": 100.55}, "sites": [["La", "2e", 0.2032, 0.25, 0.3354], ["As", "2e", 0.3696, 0.25, 0.9246], ["O", "2e", 0.7478, 0.25, 0.4931]], "relaxed_in": "r²SCAN", "starting_structure": "a calculated one from the Alexandria database", "slab": {"atoms": 24, "thickness_A": 14.4, "surface_cell": {"a": 4.06, "b": 8.51, "gamma": 90.0}}}, "values": {"mean_surface_energy_J_per_m2": 0.93, "work_function_eV": [3.26, 4.75], "mean_tensile_surface_stress_averaged_over_directions_N_per_m": 0.2, "outer_atoms_move_out_from_slab_middle_A": [{"La": -0.28}, {"As": 0.21}]}, "ground_state": {"method": "r²SCAN", "program": "dft", "energy_above_hull_meV_per_atom": 20, "magnetic_order": "none"}, "notes_on_the_results": {"notes": ["Relaxing forms new As–As bonds of 2.58 Å, and doubles the face's cell.", "It moves As atoms by up to 1.7 Å, so the values are of a face that has rearranged, and may no longer end as it was cut.", "The remaining notes are on the crystal's structure and ground state.", "Started from a learned potential's guess instead, DFT relaxes the crystal into another form, with space group Cmcm and 20.19 Å³ per atom, which is 20 meV per atom lower.", "Another structure of this formula, one from Alexandria in space group Cmcm, lies 20 meV per atom below the crystal.", "The ground state's bands, in r²SCAN, touch or overlap only slightly, and that functional can close a real gap."]}, "run_times": {"this_property": ["The learned potential PET-OMat, first guess at the structure, which DFT may not use (6 atoms): 8 s on 4 vCPUs (AMD EPYC).", "The learned potential PET-OMat, screening and relaxations of candidate slabs, 3 runs (at most 112 atoms): from 44 s (1 face) to 3.3 min (12 faces) on 16 vCPUs (AMD EPYC), summing to 4.8 min.", "r²SCAN relaxation in a fixed cell, 3 runs (cell with vacuum): from 42 s (24 atoms, 45 k-points, 6 steps) to 2.7 min (48 atoms, 25 k-points, 9 steps) on 16 vCPUs (Intel Xeon), summing to 4.6 min.", "r²SCAN single point, 6 runs: from 26 s (6 atoms, 1,792 k-points) to 3.3 min (48 atoms, 49 k-points, cell with vacuum) on 16 vCPUs (Intel Xeon), summing to 7.1 min.", "r²SCAN single point with band energies (48 atoms, 49 k-points, bands at 20 k-points, cell with vacuum): 2.1 min on 16 vCPUs (Intel Xeon).", "Together these used 5.0 vCPU-hours.", "These runs were for 3 cuts of its faces together."]}}